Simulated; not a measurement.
{"series": "In adatoms on faces of Au", "what_changes": "the face", "about": "These values are gathered from the members' own records, and the series may have further members that aren't given here. A pair of members is compared in the methods that have both. The methods disagree on it if two put it in opposite orders, each by more than any stated margin, and it's otherwise too close to tell if one is within that margin. Signs are counted likewise. A percentage is null where the mean size is within the margin. Agreement between methods doesn't show that they're right.", "quantities": [{"quantity": "barrier for hopping, in the easiest direction, in eV", "methods_and_checks": ["Plane-wave PAW in the DFT code. Sites and paths were searched on a learned potential that was corrected to each member's first method, and were converged in every semilocal one, while any hybrid's values are single points. A barrier for hopping is the highest saddle on the lowest route that was found from the adatom's lowest site to a copy of it, less that site's energy. On flat faces, mostly of metals, r²SCAN+rVV10's barriers have a median error of 26% against 87 measurements, which misses our mark of 20%."], "members": [{"member": "Au(100)", "r²SCAN+rVV10": 0.426, "PBEsol": 0.461, "RPBE": 0.276}, {"member": "Au(111)", "r²SCAN+rVV10": 0.061, "PBEsol": 0.068, "RPBE": 0.036}], "agreement": {"margin": 0.02, "all methods": {"on_each_member's_sign": {"agree": 2, "disagree": 0}, "on_each_pair's_order": {"agree": 1, "disagree": 0}}, "PBEsol against r²SCAN+rVV10": {"on_each_member's_sign": {"agree": 2, "disagree": 0}, "on_each_pair's_order": {"agree": 1, "disagree": 0}, "mean_difference": 0.021, "mean_absolute_difference_as_percent_of_the_mean_size": 8.6, "mean_absolute_difference_in_changes_between_members_as_percent_of_their_mean_size": 7.7}, "RPBE against r²SCAN+rVV10": {"on_each_member's_sign": {"agree": 2, "disagree": 0}, "on_each_pair's_order": {"agree": 1, "disagree": 0}, "mean_difference": -0.0875, "mean_absolute_difference_as_percent_of_the_mean_size": 35.9, "mean_absolute_difference_in_changes_between_members_as_percent_of_their_mean_size": 34.2}}}, {"quantity": "adsorption energy, in eV", "methods_and_checks": ["Plane-wave PAW in the DFT code. Sites and paths were searched on a learned potential that was corrected to each member's first method, and were converged in every semilocal one, while any hybrid's values are single points. An adsorption energy is from the clean slab and the free atom, and is negative where the atom binds. Against 26 measured adsorption energies of metal atoms, nearly all on metals, r²SCAN+rVV10's median error is 26% (0.53 eV; always guessing the measured median gives 15%), and it binds too strongly in 21. That misses our mark of 10%."], "members": [{"member": "Au(100)", "r²SCAN+rVV10": -3.516, "PBEsol": -3.531, "RPBE": -2.619}, {"member": "Au(111)", "r²SCAN+rVV10": -2.97, "PBEsol": -2.996, "RPBE": -2.226}], "agreement": {"margin": 0.02, "all methods": {"on_each_member's_sign": {"agree": 2, "disagree": 0}, "on_each_pair's_order": {"agree": 1, "disagree": 0}}, "PBEsol against r²SCAN+rVV10": {"on_each_member's_sign": {"agree": 2, "disagree": 0}, "on_each_pair's_order": {"agree": 1, "disagree": 0}, "mean_difference": -0.0205, "mean_absolute_difference_as_percent_of_the_mean_size": 0.6, "mean_absolute_difference_in_changes_between_members_as_percent_of_their_mean_size": 2.0}, "RPBE against r²SCAN+rVV10": {"on_each_member's_sign": {"agree": 2, "disagree": 0}, "on_each_pair's_order": {"agree": 1, "disagree": 0}, "mean_difference": 0.821, "mean_absolute_difference_as_percent_of_the_mean_size": 25.3, "mean_absolute_difference_in_changes_between_members_as_percent_of_their_mean_size": 28.0}}}]}